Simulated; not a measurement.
{"molecule": "Co(MeCp)(CO)2", "what": "How dicarbonyl(methylcyclopentadienyl)cobalt ionises, takes up an electron and breaks into ions, in the gas", "formula": "C8H7CoO2", "ligands": {"MeCp": "methylcyclopentadienyl", "CO": "carbonyl"}, "about": "Each species is calculated as one molecule in vacuum, in its lowest form found. Molecules are chosen to fill series, and some have never been made.", "series": ["The ions of M(MeCp)(CO)2, in the gas", "The ions of Co(CO)2X, in the gas", "The ions of Co(MeCp)(CO)ₙ, in the gas", "Ions by the loss of MeCp from M(MeCp)(CO)2, in the gas", "Ions by the loss of X from Co(CO)2X, in the gas", "Ions by the loss of MeCp from Co(MeCp)(CO)ₙ, in the gas", "Ions by the loss of CO from M(MeCp)(CO)2, in the gas", "Ions by the loss of CO from Co(CO)2X, in the gas"], "method": {"program": "PySCF 2.15.1, with density fitting. Our own code converges most of its orbitals, by direct minimisation, moves the atoms, and does some of its sums in a faster order.", "structures": "Relaxed in ωB97X-D3(BJ) and def2-TZVP (def2-SVP on C and H past 12 atoms), with core potentials beyond Kr, and with diffuse s and p functions for an anion. Differences of its forces gave the harmonic vibrations. Hirshfeld's charges and spins rest on spherical, spin-restricted Hartree–Fock atoms in their ground configurations, with fractional fillings.", "search": "A neutral's shapes, conformers and spins were searched with the learned potential OrbMol-v2, and then with DFT. Each ion was relaxed in its likely spins, first in def2-SVP, from the neutral's structure, from forms that the potential proposed and, with up to 8 atoms, from stretched and bent ones. It's the lowest form that any start reached, even if its bonds changed. Other isomers weren't searched for, and may lie lower.", "energies": "Differences of single points on those structures, with all electrons and scalar relativity (X2C), in x2c-TZVPPall with diffuse s, p and d functions (on H, x2c-TZVPall with a diffuse s). Each electronic state is the lowest found in ωB97X-D3(BJ), and the other methods start from it. Open shells are unrestricted, and so is a singlet where that was found to lower it. The main method is ωB97M-V, whose VV10 term is added after convergence, and B2GP-PLYP is a double hybrid. Each species has the spin that is lowest in ωB97M-V, unless all three other functionals put another lower. PBE0, and r²SCAN more so, tend to spread a hole or an extra electron too widely, which makes such ions too stable. An anion counts only if it holds its electron, in ωB97M-V and at its own structure, since the energy of one that doesn't depends on the basis.", "shared_terms": "Every method's value includes the same spin–orbit shift, from two-component X2C with Boettger's screening, in a split-valence basis, with 30% exact and 70% non-collinear Slater exchange, whose spin part is scaled where a transition metal's spin would otherwise change. In tests that scaling itself lowered a state by up to 0.14 eV (2% of an ionisation energy), and which states had it isn't recorded. The shift can also miss much of a degenerate level's lowering, which matters most in small radicals of heavy metals. Adiabatic values and thresholds are for 0 K, with the same unscaled zero-point energies. Vertical ones have none. An affinity is positive where the anion lies below the neutral.", "neutrals_whose_search_was_refined_in_PBE0-D3(BJ)_in_dft": ["Co(MeCp)(CO)2", "Co(CO)2", "MeCp", "Co(MeCp)(CO)", "CO"]}, "checks_against_measurements": ["On 24 measured vertical ionisation energies of transition metals' compounds (d⁰ and d¹⁰ halides and oxides, metallocenes and two carbonyls), ωB97M-V is off by a mean of 0.22 eV (2.3%), which passes the limit of 5% that was set beforehand, as do its trends. Its mean signed error is -0.7%, and its largest is 0.64 eV. Its differences between related molecules are 32% off, and 27 of the 30 that are clearly not zero have the right sign. The other methods' mean errors are PBE0-D3(BJ) 3.5% on 24, r²SCAN-D4 4.2% on 24, B2GP-PLYP-D3(BJ) 4.2% on 24, CCSD(T) 1.6% on 16.", "On 23 measured adiabatic ionisation energies of transition metals' compounds (small oxides, carbonyls, Cp compounds and three monofluorides), ωB97M-V is off by a mean of 0.22 eV (2.9%), which passes the limit of 5% that was set beforehand, as do its trends. Its mean signed error is -1.8%, and its largest is 0.68 eV. Its differences between related molecules are 16% off, and 37 of the 38 that are clearly not zero have the right sign. The other methods' mean errors are PBE0-D3(BJ) 2.4% on 23, r²SCAN-D4 2.7% on 23, B2GP-PLYP-D3(BJ) 7.1% on 23, CCSD(T) 1.7% on 14.", "On 36 measured adiabatic electron affinities of transition metals' compounds (mostly oxides and carbonyls, with only two halides), ωB97M-V is off by a mean of 0.20 eV (9.8%), which passes the limit of 12% that was set beforehand, as do its trends. It had no case like this one, so this counts as unchecked.", "On 14 measured vertical detachment energies (two thirds of them of metal halides' closed-shell anions), ωB97M-V is off by a mean of 0.13 eV (2.7%), but that is too few to judge. It gave no value for 1 more. Its mean signed error is -2.0%, and its largest is 0.22 eV. Its differences between related molecules are 17% off, and 5 of the 5 that are clearly not zero have the right sign. The other methods' mean errors are PBE0-D3(BJ) 11.1% on 14, r²SCAN-D4 15.0% on 14, B2GP-PLYP-D3(BJ) 5.4% on 14, CCSD(T) 1.2% on 14.", "On 16 measured thresholds of dissociative ionisation (of halomethanes, three hydrides and three carbonyls), ωB97M-V is off by a mean of 0.25 eV (2.1%), which passes the limit of 3% that was set beforehand, as do its trends. It had no case like this one, so this counts as unchecked.", "Vertical affinities and the other thresholds have no check of their own."], "check_of_the_search": "120 of these molecules, of up to 25 atoms, were drawn at random and calculated again from other starts, with twice the search. Of 63 main-group ones, 59 kept their ionisation energies and adiabatic affinity within 0.05 eV (about 0.5% of an ionisation energy), and in 1 a value changed by over 0.2 eV or only one search found the ion. Of 57 with a transition metal, 54 kept their ionisation energies and adiabatic affinity within 0.05 eV (about 0.5% of an ionisation energy), and in none a value changed by over 0.2 eV or only one search found the ion.", "check_in_a_second_code": "Psi4 1.11 repeated ωB97M-V's single points for 56 small molecules drawn at random, from its own first guess and with no search for the electronic state. Of 99 adiabatic ionisation energies and affinities, 88 agree within 0.02 eV (about 0.2% of an ionisation energy, or 1% of an affinity), and 9 differ by over 0.1 eV. In 8 of those Psi4's total energies are the higher, as they would be if it stopped in a higher state. The median difference is 0.3 meV. ", "doubts": ["Some of these results are doubtful; see the notes after them."], "ionisation": {"vertical_ionisation_energy": {"eV": {"ωB97M-V": 7.24, "PBE0-D3(BJ)": 7.28, "r²SCAN-D4": 7.43, "B2GP-PLYP-D3(BJ)": 8.29}, "agreement": "They agree on its sign, and span 1.05 eV (15% of ωB97M-V's).", "of_which_eV": {"spin–orbit": -0.01}}, "adiabatic_ionisation_energy": {"eV": {"ωB97M-V": 6.72, "PBE0-D3(BJ)": 6.87, "r²SCAN-D4": 7.17, "B2GP-PLYP-D3(BJ)": 8.0}, "agreement": "They agree on its sign, and span 1.28 eV (19% of ωB97M-V's).", "of_which_eV": {"zero-point": -0.01, "spin–orbit": 0.0}}, "the_ion's_relaxation_from_the_neutral's_structure_in_ωB97M-V_eV": -0.51, "the_orbital_that_is_emptied_in_ωB97M-V": {"percent_on": {"Co 3d": 56, "C 2p": 30, "O 2p": 10}, "rms_radius_Å": 1.6, "without_that_electron_it_is_a": "doublet"}}, "attachment": {"adiabatic_electron_affinity": {"eV": {"ωB97M-V": 0.5, "PBE0-D3(BJ)": 0.59, "r²SCAN-D4": 0.6, "B2GP-PLYP-D3(BJ)": -1.43}, "agreement": "They disagree on its sign, and span 2.03 eV (406% of ωB97M-V's).", "of_which_eV": {"zero-point": 0.15, "spin–orbit": 0.0}}, "anion's_vertical_detachment_energy": {"eV": {"ωB97M-V": 1.11, "PBE0-D3(BJ)": 1.19, "r²SCAN-D4": 1.22, "B2GP-PLYP-D3(BJ)": 0.14}, "agreement": "They agree on its sign, and span 1.08 eV (97% of ωB97M-V's).", "of_which_eV": {"spin–orbit": 0.0}}, "the_extra_electron's_orbital_in_the_relaxed_anion_in_ωB97M-V": {"percent_on": {"Co 3d": 60, "C 2p": 22, "C 2s": 12, "beyond the free atoms' filled and partly filled shells": 4}, "rms_radius_Å": 1.6, "note": "One of the two states is a broken-symmetry singlet, which can make this orbital too local.", "without_that_electron_it_is_a": "singlet"}, "notes": ["At the neutral's structure, Co(MeCp)(CO)2⁻ isn't bound in these calculations, so no vertical affinity is given."]}, "breaking": {"a_threshold_is": "The least energy that an electron has to bring, for two parts at rest in their lowest forms. An ion can appear later than that, since no barrier or rate of breaking is calculated, and attachment happens only at the molecule's resonances, which aren't calculated either. A negative threshold means that the step gives out energy. To break a bond into neutrals or an ion pair, an electron usually has to excite the molecule first, which can take several eV more than the energy given. Only the breaks that are listed were calculated, and another, such as one within a ligand or the loss of H2 or HX, may need less.", "breaks": [{"parts": [{"species": "Co(CO)2", "name": "dicarbonylcobalt", "spins": {"Co(CO)2": "doublet", "Co(CO)2⁺": "triplet", "Co(CO)2⁻": "singlet"}, "in_ωB97M-V_eV": {"adiabatic ionisation energy": 6.65, "adiabatic electron affinity": 0.69}}, {"species": "MeCp", "name": "methylcyclopentadienyl radical", "spins": {"MeCp": "doublet", "MeCp⁺": "triplet", "MeCp⁻": "singlet"}, "in_ωB97M-V_eV": {"adiabatic ionisation energy": 8.0, "adiabatic electron affinity": 1.6}}], "thresholds": [{"bond dissociation energy at 0 K": "Co(MeCp)(CO)2 → Co(CO)2 + MeCp", "eV": {"ωB97M-V": 3.31, "PBE0-D3(BJ)": 3.34, "r²SCAN-D4": 3.75, "B2GP-PLYP-D3(BJ)": 3.86}, "agreement": "They agree on its sign, and span 0.55 eV (17% of ωB97M-V's).", "of_which_eV": {"zero-point": -0.21, "spin–orbit": -0.01}}, {"dissociative ionisation": "e⁻ + Co(MeCp)(CO)2 → Co(CO)2⁺ + MeCp + 2 e⁻", "eV": {"ωB97M-V": 9.96, "PBE0-D3(BJ)": 10.2, "r²SCAN-D4": 11.09, "B2GP-PLYP-D3(BJ)": 11.61}, "agreement": "They agree on its sign, and span 1.65 eV (17% of ωB97M-V's).", "of_which_eV": {"zero-point": -0.2, "spin–orbit": -0.01}, "dissociation_energy_of_Co(MeCp)(CO)2⁺_into_these_in_ωB97M-V_eV": 3.24}, {"dissociative ionisation": "e⁻ + Co(MeCp)(CO)2 → Co(CO)2 + MeCp⁺ + 2 e⁻", "eV": {"ωB97M-V": 11.31, "PBE0-D3(BJ)": 11.24, "r²SCAN-D4": 11.59, "B2GP-PLYP-D3(BJ)": 11.74}, "agreement": "They agree on its sign, and span 0.50 eV (4% of ωB97M-V's).", "of_which_eV": {"zero-point": -0.18, "spin–orbit": -0.01}, "dissociation_energy_of_Co(MeCp)(CO)2⁺_into_these_in_ωB97M-V_eV": 4.58}, {"dissociative attachment": "e⁻ + Co(MeCp)(CO)2 → Co(CO)2⁻ + MeCp", "eV": {"ωB97M-V": 2.62, "PBE0-D3(BJ)": 2.46, "r²SCAN-D4": 2.71, "B2GP-PLYP-D3(BJ)": 4.32}, "agreement": "They agree on its sign, and span 1.86 eV (71% of ωB97M-V's).", "of_which_eV": {"zero-point": -0.22, "spin–orbit": -0.01}, "dissociation_energy_of_Co(MeCp)(CO)2⁻_into_these_in_ωB97M-V_eV": 3.12}, {"dissociative attachment": "e⁻ + Co(MeCp)(CO)2 → Co(CO)2 + MeCp⁻", "eV": {"ωB97M-V": 1.7, "PBE0-D3(BJ)": 1.8, "r²SCAN-D4": 2.25, "B2GP-PLYP-D3(BJ)": 2.21}, "agreement": "They agree on its sign, and span 0.55 eV (32% of ωB97M-V's).", "of_which_eV": {"zero-point": -0.23, "spin–orbit": -0.01}, "dissociation_energy_of_Co(MeCp)(CO)2⁻_into_these_in_ωB97M-V_eV": 2.2}, {"ion pair": "e⁻ + Co(MeCp)(CO)2 → Co(CO)2⁺ + MeCp⁻ + e⁻", "eV": {"ωB97M-V": 8.36, "PBE0-D3(BJ)": 8.65, "r²SCAN-D4": 9.59, "B2GP-PLYP-D3(BJ)": 9.95}, "agreement": "They agree on its sign, and span 1.59 eV (19% of ωB97M-V's).", "of_which_eV": {"zero-point": -0.21, "spin–orbit": -0.01}}]}, {"parts": [{"species": "Co(MeCp)(CO)", "name": "carbonyl(methylcyclopentadienyl)cobalt", "spins": {"Co(MeCp)(CO)": "triplet", "Co(MeCp)(CO)⁺": "quartet", "Co(MeCp)(CO)⁻": "doublet"}, "in_ωB97M-V_eV": {"adiabatic ionisation energy": 7.06, "adiabatic electron affinity": 0.8}}, {"species": "CO", "name": "carbon monoxide", "spins": {"CO": "singlet", "CO⁺": "doublet"}, "in_ωB97M-V_eV": {"adiabatic ionisation energy": 14.21}, "notes": ["No form of CO⁻ was found that holds its electron and lies less than 1 eV above CO, in ωB97X-D3(BJ) and without zero-point energy."]}], "thresholds": [{"bond dissociation energy at 0 K": "Co(MeCp)(CO)2 → Co(MeCp)(CO) + CO", "eV": {"ωB97M-V": 1.16, "PBE0-D3(BJ)": 1.4, "r²SCAN-D4": 2.01, "B2GP-PLYP-D3(BJ)": 2.7}, "agreement": "They agree on its sign, and span 1.54 eV (133% of ωB97M-V's).", "of_which_eV": {"zero-point": -0.14, "spin–orbit": 0.0}}, {"dissociative ionisation": "e⁻ + Co(MeCp)(CO)2 → Co(MeCp)(CO)⁺ + CO + 2 e⁻", "eV": {"ωB97M-V": 8.22, "PBE0-D3(BJ)": 8.51, "r²SCAN-D4": 9.37, "B2GP-PLYP-D3(BJ)": 10.3}, "agreement": "They agree on its sign, and span 2.08 eV (25% of ωB97M-V's).", "of_which_eV": {"zero-point": -0.15, "spin–orbit": 0.0}, "dissociation_energy_of_Co(MeCp)(CO)2⁺_into_these_in_ωB97M-V_eV": 1.49}, {"dissociative ionisation": "e⁻ + Co(MeCp)(CO)2 → Co(MeCp)(CO) + CO⁺ + 2 e⁻", "eV": {"ωB97M-V": 15.37, "PBE0-D3(BJ)": 15.38, "r²SCAN-D4": 15.84, "B2GP-PLYP-D3(BJ)": 16.72}, "agreement": "They agree on its sign, and span 1.35 eV (9% of ωB97M-V's).", "of_which_eV": {"zero-point": -0.14, "spin–orbit": 0.0}, "dissociation_energy_of_Co(MeCp)(CO)2⁺_into_these_in_ωB97M-V_eV": 8.65}, {"dissociative attachment": "e⁻ + Co(MeCp)(CO)2 → Co(MeCp)(CO)⁻ + CO", "eV": {"ωB97M-V": 0.36, "PBE0-D3(BJ)": 0.63, "r²SCAN-D4": 0.99, "B2GP-PLYP-D3(BJ)": 2.34}, "agreement": "They agree on its sign, and span 1.98 eV (550% of ωB97M-V's).", "of_which_eV": {"zero-point": -0.21, "spin–orbit": 0.0}, "dissociation_energy_of_Co(MeCp)(CO)2⁻_into_these_in_ωB97M-V_eV": 0.86}, {"ion pair": "e⁻ + Co(MeCp)(CO)2 → Co(MeCp)(CO)⁻ + CO⁺ + e⁻", "eV": {"ωB97M-V": 14.58, "PBE0-D3(BJ)": 14.6, "r²SCAN-D4": 14.82, "B2GP-PLYP-D3(BJ)": 16.37}, "agreement": "They agree on its sign, and span 1.79 eV (12% of ωB97M-V's).", "of_which_eV": {"zero-point": -0.2, "spin–orbit": 0.0}}]}], "notes": ["In ωB97M-V the lowest dissociative ionisation here is e⁻ + Co(MeCp)(CO)2 → Co(MeCp)(CO)⁺ + CO + 2 e⁻, at 8.22 eV. It's the lowest in the other methods too.", "In ωB97M-V the lowest dissociative attachment here is e⁻ + Co(MeCp)(CO)2 → Co(MeCp)(CO)⁻ + CO, at 0.36 eV. Another is lower in B2GP-PLYP-D3(BJ)."]}, "structures": [{"species": "Co(MeCp)(CO)2", "spin": "singlet", "in_ωB97X-D3(BJ)": {"parts": [{"part": "Co", "count": 1, "Hirshfeld_charge_e": -0.01}, {"part": "MeCp", "count": 1, "distances_Å": {"Co–C": [2.058, 2.07, 2.098, 2.098, 2.104]}, "Hirshfeld_charge_e": 0.06}, {"part": "CO", "count": 2, "distances_Å": {"Co–C": 1.747}, "Hirshfeld_charge_e": -0.03}], "angles_degrees": {"C–Co–C": [94], "C–Co–MeCp": [132, 133]}, "zero_point_energy_eV": 3.554, "atoms_Å": "Co 0.000 0.000 0.000; C 1.763 -1.131 0.195; C 0.785 -1.530 1.152; C 0.958 -1.554 2.644; C -0.371 -2.019 0.433; C -0.127 -1.868 -0.946; C 1.182 -1.281 -1.094; H 2.751 -0.731 0.419; H -0.001 -1.394 3.159; H 1.660 -0.775 2.974; H 1.354 -2.530 2.968; H -1.279 -2.407 0.893; H -0.811 -2.114 -1.757; H 1.657 -1.030 -2.042; C -0.666 0.959 1.300; O -1.093 1.559 2.177; C -0.260 1.232 -1.214; O -0.417 2.027 -2.023"}}, {"species": "Co(MeCp)(CO)2⁺", "spin": "doublet", "⟨S²⟩_in_ωB97M-V": 0.79, "spins_relaxed": ["doublet", "quartet"], "starts_relaxed": {"by the learned potential": 44, "by DFT": 6}, "in_ωB97X-D3(BJ)": {"parts": [{"part": "Co", "count": 1, "Hirshfeld_charge_e": 0.18, "Hirshfeld_spin": 1.0}, {"part": "MeCp", "count": 1, "distances_Å": {"Co–C": [2.061, 2.09, 2.11, 2.132, 2.14]}, "Hirshfeld_charge_e": 0.44, "Hirshfeld_spin": -0.02}, {"part": "CO", "count": 2, "distances_Å": {"Co–C": 1.857}, "Hirshfeld_charge_e": 0.18, "Hirshfeld_spin": 0.01}], "angles_degrees": {"C–Co–C": [101], "C–Co–MeCp": [126]}, "zero_point_energy_eV": 3.548, "atoms_Å": "Co 0.000 0.000 0.000; C 1.620 -1.339 0.184; C 0.608 -1.643 1.139; C 0.781 -1.738 2.624; C -0.595 -2.017 0.398; C -0.334 -1.872 -0.964; C 1.037 -1.396 -1.105; H 2.638 -1.024 0.418; H -0.158 -1.537 3.158; H 1.558 -1.050 2.985; H 1.094 -2.763 2.880; H -1.539 -2.329 0.848; H -1.035 -2.045 -1.781; H 1.546 -1.200 -2.050; C -0.920 0.811 1.394; O -1.495 1.244 2.259; C -0.536 1.057 -1.436; O -0.873 1.650 -2.331"}}, {"species": "Co(MeCp)(CO)2⁻", "spin": "doublet", "⟨S²⟩_in_ωB97M-V": 1.04, "starts_relaxed": {"by the learned potential": 22, "by DFT": 3}, "in_ωB97X-D3(BJ)": {"parts": [{"part": "Co", "count": 1, "Hirshfeld_charge_e": -0.05, "Hirshfeld_spin": 1.2}, {"part": "MeCp", "count": 1, "distances_Å": {"Co–C": [2.254, 2.27, 2.271, 2.372, 2.372]}, "Hirshfeld_charge_e": -0.47, "Hirshfeld_spin": 0.15}, {"part": "CO", "count": 2, "distances_Å": {"Co–C": 1.784}, "Hirshfeld_charge_e": -0.24, "Hirshfeld_spin": -0.18}], "angles_degrees": {"C–Co–C": [98], "C–Co–MeCp": [130, 132]}, "zero_point_energy_eV": 3.402, "atoms_Å": "Co 0.000 0.000 0.000; C 1.611 -1.537 -0.442; C 1.358 -0.779 -1.621; C 2.324 0.146 -2.310; C 0.015 -1.043 -2.016; C -0.531 -2.018 -1.126; C 0.452 -2.323 -0.157; H 2.550 -1.548 0.115; H 1.792 0.978 -2.799; H 3.029 0.587 -1.586; H 2.918 -0.376 -3.083; H -0.488 -0.607 -2.882; H -1.552 -2.405 -1.151; H 0.326 -2.988 0.700; C 0.513 1.709 0.005; O 0.812 2.836 0.048; C -1.237 0.093 1.286; O -2.025 0.253 2.131"}}], "notes_on_the_results": {"doubts": ["The double hybrid lies 1.93 eV outside the other functionals' range for the adiabatic electron affinity (and over 0.6 eV for the adiabatic ionisation energy, the vertical ionisation energy, the anion's vertical detachment energy and 6 thresholds). Either side may be wrong, as where one determinant describes a species badly.", "In the reference determinant of B2GP-PLYP-D3(BJ), Co(MeCp)(CO)2⁺ is a mixture of spins (⟨S²⟩ is 0.93, against 0.75 for a pure doublet), which makes B2GP-PLYP-D3(BJ) less sure.", "In ωB97M-V, Co(MeCp)(CO)2⁻ is a mixture of spins (⟨S²⟩ is 1.04, against 0.75 for a pure doublet), and no energy is corrected for that.", "In the reference determinant of B2GP-PLYP-D3(BJ), Co(CO)2 is a mixture of spins (⟨S²⟩ is 0.92, against 0.75 for a pure doublet), which makes B2GP-PLYP-D3(BJ) less sure.", "The methods disagree on the spin of Co(CO)2⁻: the triplet is lower in B2GP-PLYP-D3(BJ), by up to 0.11 eV. The relaxed Co(CO)2⁻ is taken as the singlet in every method.", "In ωB97M-V, Co(CO)2⁻ is a mixture of spins (⟨S²⟩ is 1.20, against 0.00 for a pure singlet), and no energy is corrected for that.", "The methods disagree on the spin of MeCp⁺: the singlet is lower in ωB97M-V, by up to 0.04 eV. The relaxed MeCp⁺ is taken as the triplet in every method.", "In the reference determinant of B2GP-PLYP-D3(BJ), Co(MeCp)(CO) is a mixture of spins (⟨S²⟩ is 2.17, against 2.00 for a pure triplet), which makes B2GP-PLYP-D3(BJ) less sure.", "The methods disagree on the spin of Co(MeCp)(CO)⁺: the doublet is lower in r²SCAN-D4 and B2GP-PLYP-D3(BJ), by up to 0.31 eV. The relaxed Co(MeCp)(CO)⁺ is taken as the quartet in every method.", "In ωB97M-V, Co(MeCp)(CO)⁻ is a mixture of spins (⟨S²⟩ is 0.94, against 0.75 for a pure doublet), and no energy is corrected for that.", "In B2GP-PLYP-D3(BJ), Co(MeCp)(CO)2⁺ at the neutral's structure slid away from the electronic state that it started in.", "In ωB97M-V, Co(MeCp)(CO)2 at the anion's structure is a mixture of spins (⟨S²⟩ is 0.18, against 0.00 for a pure singlet), and no energy is corrected for that."]}, "run_times": ["ωB97X-D3(BJ) relaxations of a neutral species, with its vibrations, and its single points in four functionals and with spin–orbit coupling, and its ions at that structure, its Hartree–Fock orbitals and its dipole in small fields, in PySCF, 2 runs (16 to 18 atoms): 1,844 to 2,701 s each on 8 vCPUs (Intel Xeon).", "search over the ions' shapes, conformers and spins, with the learned potential OrbMol-v2, 4 runs (5 to 18 atoms): 20 to 162 s each on 4 vCPUs (AMD EPYC).", "ωB97X-D3(BJ) relaxations of a cation, with its vibrations, and its single points in four functionals and with spin–orbit coupling, in PySCF, 2 runs (16 to 18 atoms): 1,679 to 2,519 s each on 8 vCPUs (Intel Xeon).", "ωB97X-D3(BJ) relaxations of an anion, with its vibrations, and its single points in four functionals and with spin–orbit coupling, in PySCF, 2 runs (16 to 18 atoms): 3,206 to 3,758 s each on 8 vCPUs (AMD EPYC, Intel Xeon).", "ωB97X-D3(BJ) relaxations of a neutral species, with its vibrations, and its single points in four functionals and with spin–orbit coupling, and its ions at that structure, its Hartree–Fock orbitals and its dipole in small fields, in PySCF, 3 runs (2 to 13 atoms): 21 to 669 s each on 4 vCPUs (AMD EPYC).", "ωB97X-D3(BJ) relaxations of a cation, with its vibrations, and its single points in four functionals and with spin–orbit coupling, in PySCF, 3 runs (2 to 13 atoms): 26 to 558 s each on 4 vCPUs (AMD EPYC).", "ωB97X-D3(BJ) relaxations of an anion, with its vibrations, and its single points in four functionals and with spin–orbit coupling, in PySCF, 2 runs (5 to 13 atoms): 534 to 952 s each on 4 vCPUs (AMD EPYC).", "ωB97X-D3(BJ) relaxations of an anion, in PySCF (2 atoms): 14 s on 4 vCPUs (AMD EPYC).", "a repeat of two charges' ωB97M-V single points, for the orbital between them, in PySCF (18 atoms): 427 s on 8 vCPUs (AMD EPYC)."]}